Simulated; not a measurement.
{"formula": "Y2Au2Sn", "space_group": "P4/mbm", "property": "relaxed structure and formation energy", "method": {"name": "r²SCAN", "program": "our DFT code", "known_error": "On alloys and other crystals with few anions or none in our tests, it missed measured formation enthalpies by 0.05 eV per atom and volumes by 1.5% on average. Its competing phases and elements may have used any of our builds. Put on one zero, their energies agreed within 0.13 meV per atom in nine of ten, but about one magnetic run in fifty ended in another state."}, "notes": ["A learned potential took the relaxation's first steps, and DFT finished it. No distortion of lower symmetry was looked for, except any that an order of spins or orbitals brings, so the crystal may be unstable against one.", "The values with spin–orbit coupling rest on a further run, with no atom moved. All the others leave it out. In our tests on six compounds, our DFT code and VASP differed by 0.01 eV per atom on average in the coupling's effect on the formation energy.", "The hull is built from a list of measured and predicted phases of these elements, in the same method. Most of those were relaxed by a learned potential and then loosely by DFT, which in a few left the potential's cell as it was.", "In our tests the cohesive energies of 22 transition metals missed by 0.4 eV per atom on average, and a compound carries its elements' errors in proportion.", "The states at the Fermi level are averaged over about 0.1 eV.", "The formation energy is relative to hcp Y (ferromagnetic in r²SCAN, unlike the real metal; the moments lower that metal by about 40 meV per Y atom), fcc Au and grey Sn.", "The relaxed crystal is itself among the listed phases, one from the Materials Project.", "r²SCAN puts grey tin, the reference for Sn, about 0.1 eV per atom too far below white tin, the metal (against the real difference in Mehl et al., arXiv:2010.07168). So a metal's formation energy can be about 0.1 eV too high for each Sn atom, as our fit to measured intermetallics also finds, with a wide scatter. That changes its energy above the hull only where elemental Sn is a competing phase."], "structure": {"cell": {"a": 7.86, "c": 3.794}, "sites": [["Y", "4g", 0.1703, 0.6703, 0], ["Au", "4h", 0.3727, 0.8727, 0.5], ["Sn", "2b", 0, 0, 0.5]], "relaxed_in": "r²SCAN", "before_relaxation": {"source": "a calculated one from the Open Quantum Materials Database", "space_group": "P4/mbm", "cell": {"a": 7.924, "c": 3.795}, "sites": [["Y", "4g", 0.1701, 0.6701, 0], ["Au", "4h", 0.3726, 0.8726, 0.5], ["Sn", "2b", 0, 0, 0.5]]}}, "values": {"formation_energy_eV_per_atom": -0.92, "energy_above_hull_meV_per_atom": 40, "cohesive_energy_eV_per_atom": 4.59, "band_gap_eV": 0.0, "states_at_fermi_level_per_eV_per_atom": 0.36, "unenhanced_sommerfeld_coefficient_mJ_per_K2_per_mol_of_atoms": 0.84, "density_g_per_cm3": 9.78, "volume_Å3_per_atom": 23.44, "magnetic_order": "none", "formation_energy_with_spin_orbit_eV_per_atom": -0.944, "band_gap_with_spin_orbit_eV": 0.0, "states_at_fermi_level_with_spin_orbit_per_eV_per_atom": 0.35, "dimensions_of_bonding": 3, "is_polar": false, "nearest_neighbours_Å": {"Au–Au": 2.83, "Y–Au": 2.94, "Au–Sn": 3.1}, "neighbours": {"Y": "6 Au (2 at 2.94 and 4 at 3.03 Å) and 4 Sn at 3.48 Å", "Au": "1 Au at 2.83 Å, 6 Y (2 at 2.94 and 4 at 3.03 Å) and 2 Sn at 3.10 Å", "Sn": "4 Au at 3.10 Å and 8 Y at 3.48 Å"}, "shortest_distances_of_other_pairs_Å": {"Y–Y": 3.79, "Sn–Sn": 3.79}, "lowest_mixture_of_other_formulas": [{"formula": "YAuSn", "space_group": "F-43m", "share_of_atoms": 0.6, "formation_energy_eV_per_atom": -0.963, "structure_is_by_analogy": true}, {"formula": "YAu", "space_group": "Cmcm", "share_of_atoms": 0.4, "formation_energy_eV_per_atom": -0.957, "structure_is_from": "the Materials Project"}], "energy_above_that_mixture_meV_per_atom": 40}, "notes_on_the_results": {"notes": ["The YAuSn in the mixture lies 51 meV per atom below a measured form, which is in space group P6_3mc (COD 1510305).", "Another structure of this formula, one from the Materials Project in space group P4_2/mnm, lies 1 meV per atom below the crystal, which counts as a tie, and has nearly the same volume.", "No lower state came from starting with parallel spins."]}, "run_times": {"relaxation_and_ground_state": ["The learned potential PET-MAD, first guess at the structure, which DFT may not use (10 atoms): 14 s on 4 vCPUs (AMD EPYC).", "Our DFT code, r²SCAN single point, 5 runs (10 atoms): from 7 s (160 k-points, light settings) to 13 s (400 k-points) on 4 vCPUs (AMD EPYC), summing to 49 s.", "Our DFT code, r²SCAN relaxation (10 atoms, 160 k-points, 4 steps): 10 s on 16 vCPUs (AMD EPYC).", "Our DFT code, r²SCAN single point with band energies (10 atoms, 192 k-points, bands at 118 k-points): 10 s on 16 vCPUs (AMD EPYC).", "Our DFT code, r²SCAN single point with density of states (10 atoms, 108 k-points, 864-point k-mesh for the density of states): 15 s on 4 vCPUs (AMD EPYC).", "Our DFT code, r²SCAN+SOC single point with density of states (10 atoms, 108 k-points, 864-point k-mesh for the density of states): 29 s on 16 vCPUs (AMD EPYC).", "Together these used 18 vCPU-minutes."]}}